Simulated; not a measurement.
{"formula": "Tb(OH)2Cl", "space_group": "P2_1/m", "property": "lattice thermal conductivity", "of": {"temperature_K": 300}, "method": {"name": "the phonons' Boltzmann equation with three-phonon, four-phonon and isotope scattering, and wave-like tunnelling between branches, on forces from r²SCAN+rVV10", "program": "Our DFT code, phono3py 4.13 and FourPhonon 1.3, with our own scripts for the force constants", "known_error": "In our tests near 300 K, some in PBEsol, crystals that were too anharmonic for this method or had imaginary modes came out at 0.3 to 4 times the measured value."}, "notes": ["Wavevectors q are in the reciprocal axes of the conventional cell.", "Our tests of these vibrations against measurement had no crystal with a partly filled 4f shell in the core.", "The remaining notes are on the crystal's structure and ground state.", "Tb is calculated as trivalent, with its 4f electrons held in the core, so their moment and levels are left out. Its PAW file is pslibrary's, regenerated with an added f projector that was set by agreement with VASP.", "Tb's filled 4f level can really lie above the anions' bands, and narrow the gap greatly.", "The gap in r²SCAN+rVV10 is usually too narrow, unless a real 4f level lies inside it."], "caution": "Some of these results are doubtful; see the notes after them.", "values": {"conductivity_W_per_m_K": null}, "structure": {"cell": {"a": 6.054, "b": 3.686, "c": 6.642, "beta": 110.88}, "sites": [["Tb", "2e", 0.1982, 0.25, 0.3744], ["O", "2e", 0.0659, 0.25, 0.6636], ["O", "2e", 0.6017, 0.25, 0.4153], ["H", "2e", 0.1851, 0.25, 0.8067], ["H", "2e", 0.6178, 0.25, 0.2756], ["Cl", "2e", 0.7416, 0.25, 0.9369]], "relaxed_in": "r²SCAN+rVV10", "starting_structure": "a measured one from the Crystallography Open Database"}, "ground_state": {"method": "r²SCAN+rVV10", "program": "our DFT code", "energy_above_hull_meV_per_atom": 0, "magnetic_order_without_4f_moments": "none"}, "notes_on_the_results": {"notes": ["The conductivity isn't settled, since the calculation gives its phonons a mean width of 8.3% of their frequencies, which is too wide for the method, whose limit is 8%. That width may be the method's error, since the crystal has stiff bonds, with phonons up to 3739 cm⁻¹, and where such bonds swing, as in a molecular ion, this method can overstate four-phonon scattering. Without four-phonon scattering, whose calculated rates are unsure once they are so high, the mean width would be 1.8%. The fitted force constants give no imaginary phonon.", "The solution itself came to 4.22 W/(m K), as a mean over directions. That and the figures below may be far off, and count as no values. In our tests, crystals that were too anharmonic mostly came out at 0.4 to 0.9 times their measured conductivities, but CuI at 4 times. The force constants were fitted to the forces in 118 randomly displaced supercells, with Born charges found by perturbation theory in our DFT code with r²SCAN.", "By direction, the solution came to 3.73 W/(m K) along a, 6.29 along b and 3.18 along c, and its principal values are 2.36, 4.01 and 6.29. The lowest lies 24° from the normal to a and b.", "The heat capacity is 2.40 MJ/(m³ K). In displacements as large as classical thermal motion's, the cubic forces are 18% of the harmonic ones. The strongest bonds set that figure, which says little of a loosely held atom. Over all the modes, most of which carry little heat, the phonons' widths are on average 8.3% of their frequencies, and would be 1.8% without four-phonon scattering. Four-phonon collisions make 16% of the scattering of those that carry the heat.", "Half of the heat is carried by phonons below 56 cm⁻¹, and nine tenths below 151, in a spectrum that reaches 3739 and whose widest gap runs from 847 to 3707. Half is carried by free paths of over 22 nm, in modes that hold 1.1% of the heat capacity. Half is carried by phonons that are faster than 2.6 km/s, and half by those that live longer than 8.4 ps. These medians follow whichever modes still carry the heat, so more scattering can raise them. Those figures are of the mean over directions. In the worst one, half of the heat is carried by modes that hold 0.30% of the heat capacity, and the carriers' velocities have a median component that way of 1.8 km/s, and their lifetimes a median of 9.8 ps. In the best, those are 1.0%, 2.0 km/s and 6.0 ps.", "By frequency, in steps of 50 cm⁻¹ from zero, the shares of the heat are 43, 32, 14, 5, 0 and 0%, with 5% above 300. By branch, counted from the lowest at each wavevector, the first 6 carry 19, 28, 30, 4, 4 and 5%, and the other 30 together 11%.", "These are the 8 modes with the largest shares of the heat on this mesh of 637 wavevectors, each with its number of equivalent wavevectors, its frequency, speed and lifetime, and their joint share: branch 3 at q = (0, 1/13, 0), ×2, 38 cm⁻¹, 5.3 km/s, 47 ps, 5.4%; branch 3 at q = (1/7, 0, −1/7), ×2, 40 cm⁻¹, 4.2 km/s, 31 ps, 2.6%; branch 1 at q = (0, 1/13, 1/7), ×4, 23 cm⁻¹, 3.2 km/s, 31 ps, 2.5%; branch 2 at q = (0, 1/13, 0), ×2, 23 cm⁻¹, 3.2 km/s, 54 ps, 2.3%; branch 3 at q = (0, 0, 1/7), ×2, 34 cm⁻¹, 4.2 km/s, 28 ps, 2.2%; branch 3 at q = (1/7, 1/13, −1/7), ×4, 56 cm⁻¹, 4.6 km/s, 13 ps, 2.1%; branch 1 at q = (1/7, 0, −1/7), ×2, 22 cm⁻¹, 3.0 km/s, 49 ps, 2.1%; branch 2 at q = (1/7, 1/13, −1/7), ×4, 32 cm⁻¹, 2.8 km/s, 34 ps, 2.0%. The modes nearest Γ also stand for the longer waves that the mesh misses, so their shares, and those of the lowest frequencies, depend on the mesh. The four-phonon rates are sampled at random, so the lifetime and share of a mode that is scattered mostly that way can be far off.", "It would be 25% higher without four-phonon scattering, 1% higher with one isotope of each element, and 1% lower by relaxation times, which treat every collision as resisting the flow. Tunnelling between modes gives 9% of it, or 0.38 W/(m K), which is left out of the shares of the heat above. Our own correction for the longest sound waves, which phono3py's mesh samples poorly, gives 13% of the conductivity. In grains of 100 nm, whose walls scatter every phonon, it is 3.14 W/(m K), or 74% as much. That includes 0.38 W/(m K) of tunnelling, which was calculated again with the walls' scattering added to the modes' widths. Of the heat in those grains, tunnelling aside, half is carried below 71 cm⁻¹ and nine tenths below 170, and the lowest three branches carry 69%. With tunnelling, the conductivity within such a grain is 2.80 W/(m K) along a, 4.75 along b and 2.22 along c. Tunnelling isn't calculated again for the mean values without four-phonon scattering and with one isotope of each element, but is held at 0.38 W/(m K).", "By the fitted force constants, the lowest optical mode at Γ is 100 cm⁻¹, moving the atoms mostly along a, with 82% of its kinetic energy on Cl and 15% on Tb; and the lowest mode of the waves that double the cell, at q = (0, 0, 1/2), is 29 cm⁻¹, moving the atoms mostly along a, with 82% of its kinetic energy on Tb and 15% on O. Under 40 cm⁻¹ the fit can be off by tens of cm⁻¹, and can hide a weak instability. A mode can be low because its atoms are heavy, so these shares needn't show which atom is held most loosely.", "At 300 K its phonons are strongly damped. Heat then also shifts their frequencies, which is left out, and can change the value by a third or more. The widths and the four-phonon share may be too high, and the conductivity too low, since the crystal has stiff bonds, with phonons up to 3739 cm⁻¹, and where such bonds swing, as in a molecular ion, this method can overstate four-phonon scattering. The 4f levels of Tb, which scatter phonons and hold heat in a real crystal, are left out. Hydrogen's zero-point motion is large, and its effect on the force constants is left out. In our test, r²SCAN gave LiH 1.5 times its measured conductivity, and NaH 3 times a pressed pellet's.", "A separate calculation of its harmonic spectrum, by frozen waves, found no imaginary mode at its own wavevectors."]}, "run_times": {"this_property": ["Drawing of randomly displaced supercells: 1 s on 4 vCPUs (AMD EPYC).", "Our DFT code, r²SCAN+rVV10 single point, 60 runs: from 8 s (36 atoms, 2×2×2 k-mesh) to 16 s (60 atoms, 4 k-points) on 4 vCPUs (AMD EPYC), summing to 12 min.", "Our DFT code, r²SCAN+rVV10 single point, 62 runs: from 6 s (36 atoms, 18 k-points) to 13 s (60 atoms, 2×2×2 k-mesh) on 16 vCPUs (AMD EPYC), summing to 9.8 min.", "Our DFT code, r²SCAN DFPT permittivity and Born charges with their ground state (12 atoms, 60 k-points, 144-point k-mesh for the field's response in a reduced basis, 384-point k-mesh for the sum of the electric susceptibility): 52 s on 16 vCPUs (AMD EPYC).", "phono3py and FourPhonon, phonon Boltzmann transport with three-phonon scattering and randomly sampled four-phonon processes, after a fit of force constants to given forces (12 atoms, 637 three-phonon q-points): 2.9 min on 16 vCPUs (Intel Xeon).", "Together these used 4.4 vCPU-hours."]}}